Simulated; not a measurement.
{"formula": "YNi4Sn12", "space_group": "Im-3", "property": "relaxed structure and formation energy", "method": {"name": "r²SCAN", "program": "dft", "known_error": "On alloys and other crystals with few anions or none in our tests, it missed measured formation enthalpies by 0.05 eV per atom and volumes by 1.5% on average. Its competing phases and elements may have used any of our builds. Put on one zero, their energies agreed within 0.13 meV per atom in nine of ten, but about one magnetic run in fifty ended in another state."}, "notes": ["A learned potential took the relaxation's first steps, and DFT finished it. No distortion of lower symmetry was looked for, except any that an order of spins or orbitals brings, so the crystal may be unstable against one.", "The values with spin–orbit coupling rest on a further run, with no atom moved. All the others leave it out.", "The hull is built from a list of measured and predicted phases of these elements, in the same method. Most of those were relaxed by a learned potential and then loosely by DFT, which in a few left the potential's cell as it was.", "In our tests the cohesive energies of 22 transition metals missed by 0.4 eV per atom on average, and a compound carries its elements' errors in proportion.", "The states at the Fermi level are averaged over about 0.1 eV.", "The formation energy is relative to hcp Y (ferromagnetic in r²SCAN, unlike the real metal; the moments lower that metal by about 40 meV per Y atom), ferromagnetic fcc Ni and grey Sn.", "Our list of phases has no other structure of this formula, so none was compared.", "r²SCAN puts grey tin, the reference for Sn, about 0.1 eV per atom too far below white tin, the metal (against the real difference in Mehl et al., arXiv:2010.07168). So a metal's formation energy can be about 0.1 eV too high for each Sn atom, as our fit to measured intermetallics also finds, with a wide scatter. That changes its energy above the hull only where elemental Sn is a competing phase."], "values": {"formation_energy_eV_per_atom": -0.152, "energy_above_hull_meV_per_atom": 64, "cohesive_energy_eV_per_atom": 3.79, "band_gap_eV": 0.0, "states_at_fermi_level_per_eV_per_atom": 0.36, "unenhanced_sommerfeld_coefficient_mJ_per_K2_per_mol_of_atoms": 0.85, "density_g_per_cm3": 7.58, "volume_Å3_per_atom": 22.53, "magnetic_order": "none", "formation_energy_with_spin_orbit_eV_per_atom": -0.151, "band_gap_with_spin_orbit_eV": 0.0, "states_at_fermi_level_with_spin_orbit_per_eV_per_atom": 0.36, "dimensions_of_bonding": 3, "is_polar": false, "nearest_neighbours_Å": {"Ni–Sn": 2.54, "Y–Sn": 3.43}, "neighbours": {"Y": "12 Sn at 3.43 Å [icosahedron]", "Ni": "6 Sn at 2.54 Å [octahedron, angles 84 to 96°]", "Sn": "2 Ni at 2.54 Å (129° apart), 6 Sn (1 at 3.00, 1 at 3.05 and 4 at 3.40 Å) and 1 Y at 3.43 Å"}, "shortest_distances_of_other_pairs_Å": {"Y–Ni": 3.96}, "lowest_mixture_of_other_formulas": [{"formula": "NiSn", "space_group": "P6_3/mmc", "share_of_atoms": 0.412, "formation_energy_eV_per_atom": -0.21}, {"formula": "Sn", "share_of_atoms": 0.324}, {"formula": "Y2NiSn6", "space_group": "Cmmm", "share_of_atoms": 0.265, "formation_energy_eV_per_atom": -0.489, "structure_is_by_analogy": true}], "energy_above_that_mixture_meV_per_atom": 64}, "structure": {"cell": {"a": 9.15}, "sites": [["Y", "2a", 0, 0, 0], ["Ni", "8c", 0.25, 0.25, 0.25], ["Sn", "24g", 0, 0.1668, 0.336]], "relaxed_in": "r²SCAN", "before_relaxation": {"source": "a calculated one from the Alexandria database", "space_group": "Im-3", "cell": {"a": 9.239}, "sites": [["Y", "2a", 0, 0, 0], ["Ni", "8c", 0.25, 0.25, 0.25], ["Sn", "24g", 0, 0.1664, 0.3347]]}}, "notes_on_the_results": {"notes": ["No lower state came from starting with parallel spins."]}, "run_times": {"relaxation_and_ground_state": ["The learned potential PET-OMat, first guess at the structure, which DFT may not use (17 atoms): 8 s on 4 vCPUs (AMD EPYC).", "r²SCAN single point, 5 runs (17 atoms): from 10 s (3×3×3 k-mesh, spin-polarised) to 31 s (256 k-points) on 4 vCPUs (Intel Xeon), summing to 1.7 min.", "r²SCAN relaxation (17 atoms, 5×5×5 k-mesh, 5 steps): 17 s on 16 vCPUs (Intel Xeon).", "r²SCAN single point with band energies (17 atoms, 5×5×5 k-mesh, bands at 43 k-points): 25 s on 16 vCPUs (Intel Xeon).", "r²SCAN single point with density of states (17 atoms, 4×4×4 k-mesh, 8×8×8 k-mesh for the density of states): 11 s on 16 vCPUs (Intel Xeon).", "r²SCAN+SOC single point with density of states (17 atoms, 4×4×4 k-mesh, 8×8×8 k-mesh for the density of states): 42 s on 16 vCPUs (Intel Xeon).", "Together these used 33 vCPU-minutes."]}}